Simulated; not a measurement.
{"formula": "RbLiNpCl6", "space_group": "P-31c", "property": "phonon spectrum", "method": {"name": "harmonic phonons by finite displacements in r²SCAN+rVV10", "program": "The DFT code for the forces and phonopy 4.13 for the interpolation, with our own scripts for the force constants and sums", "known_error": "In our tests of r²SCAN on magnetic insulators, mostly with a U, the highest optical frequency at Γ, without any longitudinal shift, was typically 1% from the measured one and at worst 35% (17 crystals), and the entropy, which lacks the spins' part, up to 22% too low (4)."}, "notes": ["The force constants are from frozen waves at 4 distinct wavevectors, on a superlattice that is at least 13 Å across.", "The LO–TO splitting is from Born charges and ε∞ found by perturbation theory with PBEsol+U, on the crystal as relaxed in PBEsol+U, with a U of 4 eV on Np, so the longitudinal modes and the highest frequency are less sure than the rest.", "The sums over the modes are given whether or not the crystal survives to each temperature, and leave out anharmonicity, thermal expansion and the spins' part.", "An instability between the calculated wavevectors could be missed, as could a weak one to a uniform strain.", "The Debye temperature is that of a Debye spectrum with the same mean frequency, and can lie far from the usual one, which rests on the sound waves.", "Wavevectors q are in the reciprocal axes of the conventional cell.", "The vibrations are calculated without spin–orbit coupling, which can shift them with such heavy atoms.", "We haven't tested the vibrations of any compound of Np, Pu, Am or Cm against measurement.", "The remaining notes are on the crystal's structure and ground state.", "A partly filled 5f shell has several states in r²SCAN, and a calculation can end in one that is up to 0.1 eV per atom above the lowest, with another gap and another ranking of the magnetic orders.", "The ground state's moments on neptunium are the spins alone, without the orbital moments that spin–orbit coupling brings. The real moments on neptunium, and their order, may be quite different, or they may vanish.", "r²SCAN puts the filled 5f levels of neptunium too high and the empty ones too low, so the real gap may be much wider than r²SCAN's, as it was by 1.5 to 2 eV in our tests of three dioxides.", "With spin–orbit coupling a gap in r²SCAN+rVV10 is usually too narrow, so it needn't be nearer the real one than the gap without.", "r²SCAN+rVV10 can choose the wrong magnetic order, or give one to a crystal that really has none."], "caution": "Some of these results are doubtful; see the notes after them.", "structure": {"cell": {"a": 6.672, "c": 14.42}, "sites": [["Rb", "2b", 0, 0, 0], ["Li", "2c", "1/3", "2/3", 0.25], ["Np", "2d", "2/3", "1/3", 0.25], ["Cl", "12i", -0.005, 0.3638, 0.6472]], "relaxed_in": "r²SCAN+rVV10", "starting_structure": "a calculated one from the Alexandria database"}, "values": {"has_imaginary_modes": null, "highest_frequency_cm-1": 328, "optical_frequencies_at_gamma_cm-1": [24, 24, 27, 46, 46, 47, 57, 57, 58, 58, 63, 63, 74, 77, 86, 86, 88, 89, 89, 89, 99, 110, 116, 116, 120, 120, 125, 151, 151, 153, 153, 167, 173, 201, 201, 215, 215, 215, 215, 251, 251, 253, 253, 271, 271, 273, 273, 298, 300, 301, 328], "frequencies_at_zone_boundary_cm-1": {"M": [8, 12, 16, 27, 32, 40, 46, 52, 54, 56, 57, 60, 61, 66, 72, 74, 79, 79, 81, 84, 88, 94, 95, 100, 112, 116, 119, 119, 122, 127, 143, 146, 148, 153, 171, 175, 196, 196, 218, 218, 231, 232, 257, 264, 266, 269, 279, 284, 284, 285, 285, 296, 304, 307], "L": [12, 12, 26, 26, 36, 36, 49, 49, 50, 50, 58, 58, 67, 67, 73, 73, 79, 79, 80, 80, 94, 94, 95, 95, 117, 117, 118, 118, 123, 123, 144, 144, 150, 150, 173, 173, 196, 196, 218, 218, 232, 232, 261, 261, 266, 266, 282, 282, 284, 284, 292, 292, 305, 305], "A": [17, 17, 17, 17, 21, 21, 50, 50, 50, 50, 61, 61, 63, 63, 63, 63, 84, 84, 88, 88, 88, 88, 93, 93, 118, 118, 118, 118, 123, 123, 152, 152, 152, 152, 171, 171, 201, 201, 215, 215, 215, 215, 252, 252, 252, 252, 272, 272, 272, 272, 300, 300, 328, 328]}, "dispersion_cm-1": {"(ζ, 0, 0)": {"ζ = 0": [0, 0, 0, 24, 24, 27, 46, 47, 48, 57, 57, 58, 58, 63, 67, 74, 77, 86, 86, 88, 89, 89, 90, 99, 110, 116, 116, 120, 122, 125, 151, 151, 153, 158, 167, 173, 201, 201, 215, 215, 215, 229, 251, 253, 253, 270, 271, 273, 273, 298, 300, 301, 309, 328], "ζ = 1/4": [6, 16, 22, 26, 33, 40, 40, 42, 50, 54, 56, 59, 59, 65, 69, 73, 77, 79, 84, 91, 92, 94, 95, 96, 113, 115, 118, 120, 121, 125, 147, 150, 151, 152, 171, 173, 198, 198, 216, 216, 227, 231, 254, 256, 261, 270, 277, 277, 279, 290, 298, 302, 308, 309], "ζ = 1/2": [8, 12, 16, 27, 32, 40, 46, 52, 54, 56, 57, 60, 61, 66, 72, 74, 79, 79, 81, 84, 88, 94, 95, 100, 112, 116, 119, 119, 122, 127, 143, 146, 148, 153, 171, 175, 196, 196, 218, 218, 231, 232, 257, 264, 266, 269, 279, 284, 284, 285, 285, 296, 304, 307]}, "(ζ, ζ, 0)": {"ζ = 0": [0, 0, 0, 24, 24, 27, 46, 47, 48, 57, 57, 58, 58, 63, 67, 74, 77, 86, 86, 88, 89, 89, 90, 99, 110, 116, 116, 120, 122, 125, 151, 151, 153, 158, 167, 173, 201, 201, 215, 215, 215, 229, 251, 253, 253, 270, 271, 273, 273, 298, 300, 301, 309, 328], "ζ = 1/3*": [25, 25, 33, 33, 40, 40, 43, 45, 45, 47, 48, 53, 69, 69, 72, 74, 79, 79, 84, 84, 92, 92, 95, 96, 114, 119, 119, 119, 124, 124, 144, 144, 149, 150, 173, 173, 196, 196, 223, 225, 235, 235, 247, 253, 270, 270, 277, 277, 285, 285, 290, 300, 303, 303], "ζ = 1/2": [8, 12, 16, 27, 32, 40, 46, 52, 54, 56, 57, 60, 61, 66, 72, 74, 79, 79, 81, 84, 88, 94, 95, 100, 112, 116, 119, 119, 122, 127, 143, 146, 148, 153, 171, 175, 196, 196, 218, 218, 231, 232, 257, 264, 266, 269, 279, 284, 284, 285, 285, 296, 304, 307]}, "(0, 0, ζ)": {"ζ = 0": [0, 0, 0, 24, 24, 27, 46, 46, 54, 57, 57, 58, 58, 63, 63, 74, 77, 86, 86, 88, 89, 89, 89, 99, 110, 116, 116, 120, 120, 133, 151, 151, 153, 153, 167, 173, 201, 201, 215, 215, 215, 215, 251, 251, 253, 253, 271, 271, 273, 273, 300, 301, 328, 328], "ζ = 1/4*": [9, 9, 12, 22, 22, 25, 47, 47, 54, 54, 56, 61, 61, 63, 63, 68, 81, 86, 86, 87, 89, 89, 91, 97, 115, 117, 117, 120, 120, 130, 151, 151, 153, 153, 168, 172, 201, 201, 215, 215, 215, 215, 252, 252, 253, 253, 271, 271, 273, 273, 300, 301, 328, 328], "ζ = 1/2": [17, 17, 17, 17, 21, 21, 50, 50, 50, 50, 61, 61, 63, 63, 63, 63, 84, 84, 88, 88, 88, 88, 93, 93, 118, 118, 118, 118, 123, 123, 152, 152, 152, 152, 171, 171, 201, 201, 215, 215, 215, 215, 252, 252, 252, 252, 272, 272, 272, 272, 300, 300, 328, 328]}}, "density_of_states": {"bin_width_cm-1": 20, "percent_of_modes": [4, 7, 11, 11, 12, 7, 4, 7, 4, 4, 3, 5, 4, 7, 7, 5, 0]}, "mean_frequency_cm-1": 144, "mean_frequency_by_element_cm-1": {"Rb": 70, "Li": 231, "Np": 100, "Cl": 148}, "debye_temperature_of_the_mean_frequency_K": 275, "widest_gap_cm-1": 21, "branch_groups": [{"branches": 24, "range_cm-1": [0, 100], "kinetic_energy_percent": {"Cl": 60, "Rb": 22, "Np": 18}}, {"branches": 6, "range_cm-1": [110, 133], "kinetic_energy_percent": {"Cl": 85}}, {"branches": 4, "range_cm-1": [143, 158], "kinetic_energy_percent": {"Cl": 88}}, {"branches": 2, "range_cm-1": [167, 175], "kinetic_energy_percent": {"Cl": 95}}, {"branches": 2, "range_cm-1": [196, 201], "kinetic_energy_percent": {"Li": 61, "Cl": 38}}, {"branches": 4, "range_cm-1": [215, 235], "kinetic_energy_percent": {"Li": 54, "Cl": 44}}, {"branches": 12, "range_cm-1": [247, 328], "kinetic_energy_percent": {"Cl": 72, "Li": 19}}], "zero_point_energy_meV_per_atom": 26.7, "vibrational_free_energy_meV_per_atom": {"50 K": 25, "100 K": 18, "200 K": -9, "298 K": -47, "600 K": -206, "1000 K": -477}, "vibrational_entropy_J_per_K_mol_atoms": {"50 K": 8.7, "100 K": 18.4, "200 K": 32.3, "298 K": 41.5, "600 K": 58.4, "1000 K": 71.0}, "isochoric_heat_capacity_J_per_K_mol_atoms": {"50 K": 10.7, "100 K": 17.3, "200 K": 22.3, "298 K": 23.6, "600 K": 24.6, "1000 K": 24.8}, "isochoric_specific_heat_at_298_K_J_per_g_K": 0.392, "mean_on_site_force_constant_N_per_m": {"Rb": 30, "Li": 23, "Np": 269, "Cl": 63}, "rms_displacement_along_one_axis_at_298_K_Å": null, "rms_displacement_along_one_axis_at_0_K_Å": null, "rms_displacement_by_axis_at_298_K_Å": null}, "ground_state": {"method": "r²SCAN+rVV10", "program": "dft", "energy_above_hull_meV_per_atom": 18, "magnetic_order": "ferromagnetic", "kind_of_order_is_decided_in_this_method": false}, "notes_on_the_results": {"notes": ["No mode is imaginary at the wavevectors that were calculated. Between them the interpolation dips to 7i cm⁻¹ in a few modes, which is probably its own error. Calculated directly at q = (1/4, 0, 0), where it gave 7i, the lowest mode is 6 cm⁻¹.", "The mode of 8 cm⁻¹ at M is within the calculation's noise of zero, and so might be imaginary.", "The optical frequencies at Γ are without the shift of the longitudinal modes, which takes none above the highest.", "The zone's boundary is listed only where a wave doubles the cell. The softest mode there has 56% of its kinetic energy on Cl, 29% on Np and 14% on Rb, and moves the atoms mostly perpendicular to c. Cl moves furthest.", "The displacements are unsettled and may be far off, and the sums at 50 to 200 K are less sure than the rest, since they rest on the longest waves, which the interpolation makes too soft.", "The forces are those of its calculated ferromagnetic order at 0 K.", "The dispersion's lines are in the reciprocal axes of the conventional cell, and run from Γ up to the wave that doubles the primitive cell. A point with * is interpolated, which is least sure for the lowest branches, and can make a real mode imaginary. At ζ = 0 the longitudinal modes have their shift for that direction. Here the interpolation may well make the lowest modes too soft.", "The remaining notes are on the crystal's structure and ground state.", "The magnetic order is undecided, since the lowest states are too close to rank with confidence."]}, "run_times": {"this_property": ["r²SCAN+rVV10 single point, 62 runs (spin-polarised): from 83 s (18 atoms, 48 k-points) to 78 min (72 atoms, 12 k-points) on 16 vCPUs, summing to 28 h.", "r²SCAN+rVV10 single point, 2 runs (spin-polarised): 32 min (72 atoms, 12 k-points) and 35 min (36 atoms, 48 k-points) on 32 vCPUs (Intel Xeon).", "PBEsol+U single point, 9 runs (18 atoms, spin-polarised): from 13 s (12 k-points, light settings) to 9.6 min (32 k-points) on 4 vCPUs (Intel Xeon), summing to 35 min.", "PBEsol+U single point (18 atoms, 32 k-points, spin-polarised): 59 s on 16 vCPUs (Intel Xeon).", "PBEsol+U search for the lowest filling of the orbitals, 2 runs (18 atoms, 9 k-points, spin-polarised, light settings): 10 s to 6.4 min each on 4 vCPUs (Intel Xeon).", "PBEsol+U relaxation (18 atoms, 32 k-points, spin-polarised, 7 steps): 81 s on 16 vCPUs (Intel Xeon).", "PBEsol+U single point with band energies, 2 runs (18 atoms, 75 k-points, spin-polarised): 19 s (bands at 9 k-points) and 34 s (bands at 29 k-points) on 16 vCPUs (Intel Xeon).", "PBEsol+U DFPT permittivity and Born charges with their ground state (18 atoms, 32 k-points, spin-polarised): 3.5 min on 16 vCPUs (Intel Xeon).", "phonopy, phonon spectrum and thermal properties from given force constants (18 atoms): 4 s on 4 vCPUs (AMD EPYC).", "phonopy, phonon density of states from given force constants (18 atoms): 3 s on 4 vCPUs (AMD EPYC).", "phonopy, phonon dispersion from given force constants (18 atoms): 2 s on 4 vCPUs (AMD EPYC).", "Together these used 488 vCPU-hours."]}}